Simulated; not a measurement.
{"formula": "C13H9CdN5S5", "space_group": "P-1", "property": "Bader charges", "method": {"name": "r²SCAN+rVV10, with Bader's analysis of the density", "program": "our DFT code", "known_error": "In our tests on over 100 crystals, our DFT code's and VASP's mean charges of an element differed by 0.01 e in the median, and by about 0.3 e at most, in perchlorates, where our DFT code's match a calculation with all the electrons."}, "notes": ["Sites are numbered by element in the order of the structure's list, and are given only where an element's atoms differ by 0.05 e or more.", "A Bader charge is not an oxidation state: in a salt it's usually smaller, and in an alloy it also counts how the atoms share the space.", "Our own script averages the atoms' charges, and gives any maximum of the density on a bond between two like atoms of a non-metal or metalloid to those atoms.", "The remaining notes are on the crystal's structure and ground state.", "The gap in r²SCAN+rVV10 is typically 20 to 30% too narrow, by our tests."], "structure": {"cell": {"a": 8.02, "b": 10.531, "c": 11.626, "alpha": 80.63, "beta": 74.51, "gamma": 71.71}, "sites": [["Cd", "2i", 0.1859, 0.2055, 0.4551], ["C", "2i", 0.0432, 0.7906, 0.154], ["C", "2i", 0.0577, 0.8255, 0.913], ["C", "2i", 0.0611, 0.4722, 0.6275], ["C", "2i", 0.0822, 0.2103, 1.0017], ["C", "2i", 0.145, 0.9222, 0.3868], ["C", "2i", 0.1875, 0.8285, 0.0758], ["C", "2i", 0.1943, 0.8464, 0.9539], ["C", "2i", 0.376, 0.5428, 0.3379], ["C", "2i", 0.3746, 0.9423, 0.6235], ["C", "2i", 0.4078, 0.399, 0.8311], ["C", "2i", 0.4078, 0.6271, 0.4047], ["C", "2i", 0.4703, 0.3013, 0.6502], ["C", "2i", 0.4664, 0.5306, 0.2185], ["N", "2i", 0.0713, 0.8479, 0.4497], ["N", "2i", 0.0901, 0.227, 0.8843], ["N", "2i", 0.124, 0.3779, 0.5721], ["N", "2i", 0.3055, 0.0571, 0.6046], ["N", "2i", 0.3799, 0.318, 0.7642], ["H", "2i", 0.0312, 0.7755, 0.2501], ["H", "2i", 0.059, 0.8365, 0.8186], ["H", "2i", 0.2906, 0.8451, 0.1108], ["H", "2i", 0.3054, 0.8747, 0.89], ["H", "2i", 0.2734, 0.2721, 0.8025], ["H", "2i", 0.2775, 0.4884, 0.3783], ["H", "2i", 0.3367, 0.6405, 0.4969], ["H", "2i", 0.4402, 0.2305, 0.6068], ["H", "2i", 0.4397, 0.4683, 0.1641], ["S", "2i", 0.0263, 0.3998, 0.2915], ["S", "2i", 0.2562, 0.0199, 0.2977], ["S", "2i", 0.269, 0.2286, 0.047], ["S", "2i", 0.2764, 0.4195, 0.9783], ["S", "2i", 0.4701, 0.7825, 0.6525]], "relaxed_in": "r²SCAN+rVV10", "starting_structure": "a measured one from the Crystallography Open Database"}, "values": {"mean_charges_e": {"Cd": 1.24, "C": 0.27, "N": -1.38, "H": 0.16, "S": 0.13}, "charges_of_unlike_sites_e": {"C1": 0.55, "C2": 0.01, "C3": 0.55, "C4": 0.44, "C5": 0.56, "C6": -0.03, "C7": -0.03, "C8": -0.01, "C9": 0.56, "C10": 0.36, "C11": 0.04, "C12": 0.49, "C13": 0.03, "N1": -1.4, "N2": -1.32, "N3": -1.42, "N4": -1.39, "N5": -1.37, "H1": 0.12, "H2": 0.11, "H3": 0.08, "H4": 0.09, "H5": 0.55, "H6": 0.12, "H7": 0.12, "H8": 0.17, "H9": 0.11, "S1": 0.16, "S2": 0.16, "S3": 0.07, "S4": 0.13, "S5": 0.14}, "mean_basin_volumes_Å3": {"Cd": 15.7, "C": 10.9, "N": 17.0, "H": 5.7, "S": 29.0}}, "ground_state": {"method": "r²SCAN+rVV10", "program": "our DFT code", "energy_above_hull_meV_per_atom": 249, "magnetic_order": "none"}, "notes_on_the_results": {"notes": ["The remaining notes are on the crystal's structure and ground state.", "Its volume ends 6% smaller than in the measured structure from which it began. The calculation leaves out thermal and zero-point expansion."]}, "run_times": {"this_property": ["Our DFT code, r²SCAN+rVV10 single point with Bader charges (66 atoms, 48 k-points): 66 s on 16 vCPUs (AMD EPYC)."]}}